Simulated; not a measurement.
{"formula": "Si2C2H3Cl5", "space_group": "P-1", "property": "orbital make-up of the electronic states", "method": {"name": "r²SCAN+rVV10, with Löwdin's projections of the states", "program": "our DFT code", "known_error": "In our tests on 61 crystals, our DFT code and VASP agreed within 0.05 eV on a centre and 1 point on a share nine times in ten, but another choice of orbitals often changes a share by 10 to 60% of itself, and typically moves a centre by 0.1 eV, or by 0.3 for an early metal's d and 0.7 for a metal's p."}, "notes": ["Our DFT code projects the states on free atoms' orbitals, made orthogonal by Löwdin's method, and our own script averages over energy, so counts and shares are approximate.", "A shell's centre is the mean energy of the middle 80% of its filled states, over all its element's atoms, and its marks are the means around their 10% and 90% points. Its count includes its share of the bonds, so a formally empty shell has one too.", "Energies are from the valence-band top, and states are counted down to −12 eV, or −17 for Si 3p, C 2p and Cl 3p. A shell may have gaps between its marks, so its centre is a mean and needn't be a level. Weight in a distant band can pull a mark far out, and the centre too.", "The shares of the highest filled and the lowest empty state are means over any states that are degenerate with them. Those within 0.3 eV can differ, since a flatter band nearby can outweigh that state.", "The remaining notes are on the crystal's structure and ground state.", "In a crystal of molecules, the gap in r²SCAN+rVV10 was typically 35 to 45% narrower than by G₀W₀ in our tests."], "caution": "Some of these results are doubtful; see the notes after them.", "structure": {"cell": {"a": 6.124, "b": 8.277, "c": 8.92, "alpha": 90.12, "beta": 82.17, "gamma": 79.84}, "sites": [["Si", "2i", 0.0038, 0.4536, 0.1833], ["Si", "2i", 0.1899, 0.163, 0.7389], ["C", "2i", 0.0195, 0.2983, 0.0288], ["C", "2i", 0.1408, 0.3416, 0.8731], ["H", "2i", 0.1029, 0.1807, 0.0677], ["H", "2i", 0.152, 0.7171, 0.9812], ["H", "2i", 0.3108, 0.3611, 0.8859], ["Cl", "2i", 0.1036, 0.9054, 0.2947], ["Cl", "2i", 0.1532, 0.6271, 0.6228], ["Cl", "2i", 0.3282, 0.4695, 0.2107], ["Cl", "2i", 0.363, 0.2079, 0.5379], ["Cl", "2i", 0.3746, 0.9686, 0.833]], "relaxed_in": "r²SCAN+rVV10", "starting_structure": "a measured one from the Crystallography Open Database"}, "values": {"filled_shells": {"Si 3p": {"electrons_per_atom": 1.9, "centre_eV": null, "lower_mark_eV": null, "upper_mark_eV": -2.2}, "C 2p": {"electrons_per_atom": 3.5, "centre_eV": -3.84, "lower_mark_eV": null, "upper_mark_eV": -0.9}, "H 1s": {"electrons_per_atom": 0.7, "centre_eV": -4.85, "lower_mark_eV": -10.1, "upper_mark_eV": -1.7}, "Cl 3p": {"electrons_per_atom": 5.4, "centre_eV": -2.32, "lower_mark_eV": -4.9, "upper_mark_eV": -1.1}}, "shares_within_0.3_eV_of_the_valence_band_top_percent": {"C 2p": 47, "Cl 3p": 33, "Si 3p": 10, "H 1s": 5, "the rest": 6}, "shares_within_0.3_eV_of_the_conduction_band_bottom_percent": {"Si 3p": 29, "Cl 3p": 20, "H 1s": 6, "C 2p": 3, "the rest": 41}, "shares_of_the_highest_filled_state_percent": {"C 2p": 44, "Cl 3p": 38, "Si 3p": 9, "H 1s": 5, "the rest": 5}, "shares_of_the_lowest_empty_state_percent": {"Cl 3p": 17, "H 1s": 14, "Si 3p": 9, "C 2p": 3, "the rest": 56}}, "ground_state": {"method": "r²SCAN+rVV10", "program": "our DFT code", "energy_above_hull_meV_per_atom": 32, "magnetic_order": "none"}, "notes_on_the_results": {"notes": ["Part of Si 3p lies far down, among the s bands, which pull its lower mark down to −14.9 eV, and can pull its centre too, which comes out at −7.07 eV, so neither is given as a value.", "Part of C 2p lies far down, among the s bands, which pull its lower mark down to −7.9 eV, so that isn't given as a value.", "The rest of the states lies in shells that aren't named, such as most elements' outer s, or in no orbital, as between the atoms. At the conduction-band bottom it is so large that the named shells are a poor description."]}, "run_times": {"this_property": ["Our DFT code, r²SCAN+rVV10 single point with density of states (24 atoms, 45 k-points, 490-point k-mesh for the density of states): 93 s on 16 vCPUs (Intel Xeon)."]}}